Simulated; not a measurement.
{"material": "amorphous C₆₆Si₃₄ at 2.610 g/cm³", "nominal_atomic_percent": {"C": 66.0, "Si": 34.0}, "how_its_cells_were_made": "Learned potentials (NEPs) cooled 6 melts of about 100 atoms (starting temperature 3700 to 4300 K) at 8.4 to 33 K/ps, at the stated density. Of several coolings of each, the amorphous one of lowest energy was annealed by the learned potential PET-MAD. The amorphous ones were 4 from NEP89 and 1 from the NEP fitted to PBEsol. VASP, in r²SCAN+rVV10 without spin, then relaxed each glass's atoms at 0 K. Springs hindered gas molecules from forming while it was hot. The density is an input. So fast a quench leaves far more dangling bonds than a real film has, and the composition may really crystallise or unmix.", "remarks": ["Some of these results are doubtful; see the notes after them."], "cell": "Number 4 of 5. One cell's values scatter about the glass's.", "atoms_in_the_cell": {"C": 66, "Si": 34}, "structure": {"method": "A learned potential's quench, last relaxed in r²SCAN+rVV10 by our DFT code.", "cubic_cell_side_angstrom": 10.36, "positions_angstrom": {"C": [[5.5, 0.79, 2.91], [10.11, 5.09, 2.49], [0.63, 6.13, 0.4], [8.56, 5.73, 0.69], [1.18, 8.72, 5.26], [4.54, 8.72, 1.64], [7.54, 5.55, 1.62], [4.98, 1.79, 9.97], [9.17, 1.17, 3.07], [10.1, 8.84, 2.2], [6.07, 1.36, 1.79], [2.52, 4.04, 1.74], [6.02, 4.53, 9.01], [1.87, 2.44, 4.36], [9.88, 5.55, 1.19], [7.33, 4.87, 8.42], [8.06, 9.14, 9.09], [3.44, 6.53, 5.53], [10.21, 2.8, 9.11], [1.94, 8.87, 0.26], [1.83, 2.74, 1.76], [1.62, 7.22, 8.11], [8.82, 1.39, 4.31], [1.94, 1.42, 5.29], [8.23, 8.23, 3.39], [5.93, 7.68, 3.95], [6.49, 4.02, 4.9], [0.34, 1.04, 0.61], [4.85, 1.58, 5.11], [8.04, 3.76, 7.68], [5.48, 2.39, 0.88], [7.3, 7.91, 4.36], [3.6, 6.32, 0.16], [8.65, 9.76, 7.89], [1.14, 2.25, 0.69], [6.24, 6.17, 1.3], [2.18, 0.42, 2.75], [7.57, 2.27, 8.23], [7.14, 8.07, 9.38], [10.08, 8.52, 4.85], [9.13, 10.03, 9.33], [2.01, 6.9, 2.85], [3.77, 2.55, 3.08], [9.04, 4.81, 3.4], [4.69, 1.67, 3.74], [6.17, 10.15, 6.35], [6.51, 4.76, 3.75], [3.91, 3.57, 2.18], [4.03, 0.79, 10.04], [7.63, 8.25, 5.65], [9.6, 8.43, 3.56], [1.97, 3.95, 9.3], [9.04, 8.49, 5.88], [1.01, 3.0, 9.81], [5.11, 0.22, 5.57], [9.28, 4.57, 4.77], [6.38, 8.64, 6.47], [4.14, 9.56, 4.91], [7.71, 4.97, 2.9], [1.6, 0.0, 8.12], [8.45, 1.73, 5.52], [4.93, 3.64, 1.16], [1.83, 3.96, 4.57], [4.17, 8.66, 8.41], [9.52, 8.94, 7.09], [2.3, 1.98, 2.97]], "Si": [[1.52, 5.02, 2.98], [3.66, 7.03, 1.96], [8.24, 6.38, 9.3], [5.76, 2.72, 8.47], [0.5, 4.92, 5.55], [3.4, 4.62, 5.34], [2.94, 7.78, 9.44], [2.36, 10.12, 4.54], [5.45, 6.14, 3.01], [5.17, 9.32, 3.29], [7.91, 1.01, 1.58], [8.16, 8.99, 1.75], [3.53, 0.03, 8.38], [2.19, 1.5, 7.1], [5.15, 5.2, 0.15], [8.97, 1.59, 9.84], [5.79, 7.91, 8.06], [10.0, 4.16, 7.89], [5.42, 5.62, 7.52], [0.72, 10.09, 9.75], [0.32, 0.28, 2.27], [7.66, 0.83, 6.97], [3.04, 6.2, 7.33], [6.31, 8.0, 0.8], [2.37, 3.81, 7.59], [5.13, 3.28, 5.99], [3.23, 10.02, 1.11], [4.82, 7.89, 5.44], [1.0, 7.71, 1.43], [8.1, 3.59, 5.7], [2.23, 5.13, 0.26], [1.81, 7.04, 4.72], [0.19, 6.26, 8.91], [1.05, 8.82, 7.19]]}}, "density": {"method": "It's an input.", "g_per_cm3": 2.61}, "pressure": {"method": "The static pressure at that density, in r²SCAN+rVV10 by our DFT code.", "known_error": "It was within 1.5 GPa of VASP's in 19 films. It depends on the quench, and isn't a prediction of a deposited film's stress.", "gpa": -1.4}, "thermal_conductivity": {"method": "Calculated by the harmonic theory of Allen and Feldman, in r²SCAN+rVV10 without spin, by our plane-wave PAW DFT code. That relaxed the cell's atoms again at its volume, to 0.003 eV/Å, and found its force constants by perturbation theory, at 500 eV and the k-point (¼, ¼, ¼). They were interpolated to 4×4×4 wavevectors. The long-ranged forces of the Born charges are left out in this cell, where the filled and empty levels at that k-point, which may be a defect's, lie within 0.5 eV, and the levels there are smeared by 0.05 eV. A mode's diffusivity sums its couplings to the others by the heat flux, and we gave that sum's delta function a Gaussian's standard deviation of 1.9 meV, which is four spacings of the lower half of the modes. The modes have Bose–Einstein statistics, and the structure is frozen at every temperature. Anharmonicity, the long free paths of sound waves, any electrons' heat and a film's interfaces are left out.", "known_error": "It failed its check, and can read far too low. For 17 films of silicon nitride, silicon and carbon at room temperature, it gave a median 0.7 of the measured value, and 0.4 to 1.0 for eight in ten. It told them apart no better than one constant does. Hydrogenated silicon came out at a third of the measured value, and a bulk diamond-like carbon at under a tenth. Three carbon films read 0.8 to 1.5 at room temperature, and 0.4 to 0.9 at 100 K.", "cautions": ["Some of these results are doubtful; see the notes after them."], "at_300_k_w_per_m_k": 1.1, "along_x_y_and_z_at_300_k_w_per_m_k": [1.16, 1.02, 1.13], "by_temperature_w_per_m_k": {"100 K": 0.444, "150 K": 0.706, "200 K": 0.891, "250 K": 1.02, "300 K": 1.1, "400 K": 1.21, "500 K": 1.27, "600 K": 1.3}, "notes_on_the_results": {"cautions": ["In this cell, halving or doubling the Gaussian changes the value at 100 K by 15%."]}}, "notes_on_the_results": {"remarks": ["1 of the 6 melts ended with crystallites or stacked layers, and is left out."]}, "run_times": ["r²SCAN+rVV10 relaxation, perturbation theory and Allen–Feldman sums in our DFT code (100 atoms): 413 s on 16 vCPUs (AMD EPYC)."]}